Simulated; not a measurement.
{"formula": "Pd3Se", "space_group": "Cmcm", "property": "plasma frequency and Fermi velocity", "method": {"name": "r²SCAN", "program": "The DFT code and BoltzTraP2 26.3.1", "known_error": "In our tests on 28 metals, its plasma frequencies missed the measured ones by 13% in the median and were mostly too high, most of all in the magnets Fe and FeSn, at 1.7 and 2.6 times the measured."}, "notes": ["BoltzTraP2 interpolated the bands from 5086 irreducible k-points. The sums over the Fermi surface are at 300 K, without spin–orbit coupling. The plasma frequency is Drude's, unscreened. All electrons are taken to have one mean free path λ, which isn't calculated. Correlations that make electrons heavier are left out."], "caution": "The crystal's structure or ground state is in some doubt; see the notes after the results.", "values": {"plasma_frequency_eV": 3.59, "rms_fermi_velocity_1e5_m_per_s": 4.08, "resistivity_times_mean_free_path_1e-16_ohm_m2": 17.0, "lowest_plasma_frequency_eV": 3.42, "highest_plasma_frequency_eV": 3.75, "resistivity_times_mean_free_path_along_best_axis_1e-16_ohm_m2": 16.0, "resistivity_times_mean_free_path_along_worst_axis_1e-16_ohm_m2": 17.8}, "structure": {"cell": {"a": 3.399, "b": 10.099, "c": 7.45}, "sites": [["Pd", "4c", 0, 0.0463, 0.25], ["Pd", "8f", 0, 0.3681, 0.0577], ["Se", "4c", 0, 0.7328, 0.25]], "relaxed_in": "r²SCAN", "starting_structure": "a calculated one from the Alexandria database"}, "ground_state": {"method": "r²SCAN", "program": "dft", "energy_above_hull_meV_per_atom": 71, "magnetic_order": "none"}, "notes_on_the_results": {"notes": ["The plasma frequency is 3.75 eV along b, 3.58 along a and 3.42 along c, with a root mean square of 3.59. On their own k-mesh, these sums have 0.47 states per eV and atom at the Fermi level.", "The resistivity times λ is 16.0 × 10⁻¹⁶ Ω m² along b, 17.2 along c and 17.8 along a, with a harmonic mean of 17.0.", "The remaining notes are on the crystal's structure and ground state.", "Another structure of this formula, one built by analogy with a form of Pd₃S, in space group Cmcm too but with its atoms arranged differently, lies 51 meV per atom below the crystal."]}, "run_times": {"this_property": ["r²SCAN single point with band energies (8 atoms, 400 k-points, bands at 120 k-points): 26 s on 4 vCPUs (AMD EPYC).", "r²SCAN single point with band energies, 12 runs (8 atoms, 400 k-points): from 12 s (bands at 320 k-points) to 21 s (bands at 1,271 k-points) on 16 vCPUs (AMD EPYC), summing to 3.3 min.", "BoltzTraP2, band interpolation and Boltzmann transport, 4 runs (8 atoms, 5 bands): from 5 s (285 irreducible k-points) to 19 s (1,820 irreducible k-points) on 4 vCPUs (AMD EPYC), summing to 36 s.", "BoltzTraP2, band interpolation and Boltzmann transport (8 atoms, 5 bands, 5,086 irreducible k-points): 2.4 min on 32 vCPUs (AMD EPYC).", "Together these used 2.3 vCPU-hours."]}}